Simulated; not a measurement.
{"formula": "MgSeF6", "space_group": "P2_1/c", "property": "Bader charges", "method": {"name": "r²SCAN, with Bader's analysis of the density", "program": "our DFT code", "known_error": "In our tests on over 100 crystals, our DFT code's and VASP's mean charges of an element differed by 0.01 e in the median, and by about 0.3 e at most, in perchlorates, where our DFT code's match a calculation with all the electrons."}, "notes": ["A Bader charge is not an oxidation state: in a salt it's usually smaller, and in an alloy it also counts how the atoms share the space.", "Our own script averages the atoms' charges, and gives any maximum of the density on a bond between two like atoms of a non-metal or metalloid to those atoms.", "The remaining notes are on the crystal's structure and ground state.", "The gap of a halide in r²SCAN is typically 25 to 35% too narrow, by our tests."], "values": {"mean_charges_e": {"Mg": 1.81, "Se": 2.42, "F": -0.71}, "mean_basin_volumes_Å3": {"Mg": 4.6, "Se": 9.3, "F": 15.0}}, "structure": {"cell": {"a": 5.186, "b": 5.427, "c": 9.134, "beta": 124.51}, "sites": [["Mg", "2a", 0, 0, 0], ["Se", "2d", 0.5, 0, 0.5], ["F", "4e", 0.1425, 0.1945, 0.4463], ["F", "4e", 0.2575, 0.7012, 0.4465], ["F", "4e", 0.3622, 0.0225, 0.2536]], "relaxed_in": "r²SCAN", "starting_structure": "a calculated one from the Alexandria database"}, "ground_state": {"method": "r²SCAN", "program": "our DFT code", "energy_above_hull_meV_per_atom": 129, "magnetic_order": "none"}, "run_times": {"this_property": ["Our DFT code, r²SCAN single point with Bader charges (16 atoms, 200 k-points): 8 s on 16 vCPUs (AMD EPYC)."]}}